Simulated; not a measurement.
{"formula": "V3O5F3", "space_group": "Cc", "property": "band gap", "method": {"name": "HSE06, without phonons or spin–orbit coupling", "program": "dft", "known_error": "In our tests on seven magnetic oxides of Ti or V, HSE06's gap was 0.9 to 2.2 eV wider than the measured one."}, "notes": ["HSE06 can hold up moments and open a false gap in a compound that is really a metal, as many with one d electron or a mixed valence are.", "The remaining notes are on the crystal's structure and ground state.", "r²SCAN+U can choose the wrong magnetic order, or give one to a crystal that really has none.", "A U can give moments to a compound with one d electron that really has none, as it does the metal SrVO₃, and VO₂, whose ions really pair."], "caution": "The crystal's structure or ground state is in some doubt; see the notes after the results.", "structure": {"cell": {"a": 8.929, "b": 11.259, "c": 4.896, "beta": 90.89}, "sites": [["V", "4a", 0, 0.0711, 0], ["V", "4a", 0.0096, 0.4044, 0.5169], ["V", "4a", 0.2591, 0.1656, 0.5048], ["O", "4a", 0.1326, 0.0645, 0.6372], ["O", "4a", 0.1361, 0.3035, 0.6058], ["O", "4a", 0.3872, 0.1706, 0.8126], ["O", "4a", 0.3974, 0.073, 0.3171], ["O", "4a", 0.4019, 0.4527, 0.7761], ["F", "4a", 0.1177, 0.46, 0.2017], ["F", "4a", 0.1458, 0.1793, 0.151], ["F", "4a", 0.3854, 0.3032, 0.35]], "relaxed_in": "r²SCAN+U (U = 1 eV on V)", "starting_structure": "a calculated one from the Materials Project"}, "values": {"band_gap_eV": 2.09, "gap_type": "direct", "valence_top_at": "Γ", "conduction_bottom_at": "Γ", "least_direct_gap_eV": 2.09, "sizes_of_the_largest_moments_within_atomic_spheres_μB": {"V": 0.75, "O": 0.11}}, "ground_state": {"method": "r²SCAN+U", "program": "dft", "energy_above_hull_meV_per_atom": 60, "band_gap_eV": 0.64, "magnetic_order": "ferromagnetic", "kind_of_order_is_decided_in_this_method": false}, "notes_on_the_results": {"notes": ["Both edges belong to the majority spin.", "The remaining notes are on the crystal's structure and ground state.", "Another structure of this formula, one from Alexandria in space group Cc too but with its atoms arranged differently, lies 13 meV per atom below the crystal.", "The magnetic order is undecided, since the lowest states are too close to rank with confidence.", "The gap depends on the order: in r²SCAN+U and on the same k-points, another state, with opposed spins and no net moment, has a gap that is 0.15 eV wider."]}, "run_times": {"this_property": ["HSE06 single point with band energies (22 atoms, 30 k-points, bands at 4 k-points, spin-polarised): 91 s on 16 vCPUs (AMD EPYC)."]}}